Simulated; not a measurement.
{"formula": "C9H15NOS", "space_group": "P-1", "property": "orbital make-up of the electronic states", "method": {"name": "r²SCAN+rVV10, with Löwdin's projections of the states", "program": "our DFT code", "known_error": "In our tests on 61 crystals, our DFT code and VASP agreed within 0.05 eV on a centre and 1 point on a share nine times in ten, but another choice of orbitals often changes a share by 10 to 60% of itself, and typically moves a centre by 0.1 eV, or by 0.3 for an early metal's d and 0.7 for a metal's p."}, "notes": ["Our DFT code projects the states on free atoms' orbitals, made orthogonal by Löwdin's method, and our own script averages over energy, so counts and shares are approximate.", "A shell's centre is the mean energy of the middle 80% of its filled states, over all its element's atoms, and its marks are the means around their 10% and 90% points. Its count includes its share of the bonds, so a formally empty shell has one too.", "What a shell has below the lowest energy that is counted, as in the 2s bands of N, O and F, is left out, so its count can be short.", "Energies are from the valence-band top, and states are counted down to −12 eV. A shell may have gaps between its marks, so its centre is a mean and needn't be a level. Weight in a distant band can pull a mark far out, and the centre too.", "The shares of the highest filled and the lowest empty state are means over any states that are degenerate with them. Those within 0.3 eV can differ, since a flatter band nearby can outweigh that state.", "The rest of the states lies in shells that aren't named, such as most elements' outer s, or in no orbital, as between the atoms.", "The remaining notes are on the crystal's structure and ground state.", "In a crystal of molecules, the gap in r²SCAN+rVV10 was typically 35 to 45% narrower than by G₀W₀ in our tests."], "structure": {"cell": {"a": 5.919, "b": 7.33, "c": 11.446, "alpha": 95.9, "beta": 104, "gamma": 106.15}, "sites": [["C", "2i", 0.0282, 0.22, 0.4545], ["C", "2i", 0.0539, 0.8136, 0.9005], ["C", "2i", 0.0632, 0.7872, 0.77], ["C", "2i", 0.1851, 0.7419, 0.5932], ["C", "2i", 0.2358, 0.7331, 0.9807], ["C", "2i", 0.2454, 0.7756, 0.1149], ["C", "2i", 0.2381, 0.747, 0.7214], ["C", "2i", 0.3472, 0.6911, 0.3137], ["C", "2i", 0.3786, 0.3016, 0.8097], ["H", "2i", 0.1121, 0.2141, 0.5483], ["H", "2i", 0.0586, 0.7431, 0.123], ["H", "2i", 0.1038, 0.9689, 0.936], ["H", "2i", 0.1548, 0.6552, 0.3126], ["H", "2i", 0.1807, 0.5766, 0.9494], ["H", "2i", 0.2426, 0.4097, 0.1266], ["H", "2i", 0.2994, 0.7089, 0.5388], ["H", "2i", 0.2706, 0.1509, 0.7676], ["H", "2i", 0.3007, 0.397, 0.7573], ["H", "2i", 0.3386, 0.9306, 0.1523], ["H", "2i", 0.3634, 0.3286, 0.9025], ["H", "2i", 0.4028, 0.7259, 0.776], ["H", "2i", 0.4173, 0.7947, 0.9681], ["H", "2i", 0.4283, 0.5975, 0.3663], ["H", "2i", 0.4427, 0.8427, 0.3593], ["O", "2i", 0.1894, 0.2678, 0.0922], ["N", "2i", 0.3644, 0.6577, 0.1887], ["S", "2i", 0.1657, 0.1786, 0.3432]], "relaxed_in": "r²SCAN+rVV10", "starting_structure": "a measured one from the Crystallography Open Database"}, "values": {"filled_shells": {"C 2p": {"electrons_per_atom": 2.9, "centre_eV": -4.91, "lower_mark_eV": -8.5, "upper_mark_eV": -1.4}, "H 1s": {"electrons_per_atom": 0.7, "centre_eV": -5.34, "lower_mark_eV": -9.4, "upper_mark_eV": -2.5}, "O 2p": {"electrons_per_atom": 4.8, "centre_eV": -3.56, "lower_mark_eV": -8.1, "upper_mark_eV": -0.9}, "N 2p": {"electrons_per_atom": 3.2, "centre_eV": -3.83, "lower_mark_eV": -7.4, "upper_mark_eV": -0.2}, "S 3p": {"electrons_per_atom": 3.8, "centre_eV": -3.23, "lower_mark_eV": -7.2, "upper_mark_eV": -1.0}}, "shares_within_0.3_eV_of_the_valence_band_top_percent": {"C 2p": 46, "N 2p": 29, "H 1s": 13, "O 2p": 8, "S 3p": 1, "the rest": 4}, "shares_within_0.3_eV_of_the_conduction_band_bottom_percent": {"C 2p": 69, "S 3p": 17, "H 1s": 4, "O 2p": 1, "the rest": 9}, "shares_of_the_highest_filled_state_percent": {"C 2p": 64, "N 2p": 18, "H 1s": 9, "O 2p": 5, "the rest": 3}, "shares_of_the_lowest_empty_state_percent": {"C 2p": 66, "S 3p": 17, "H 1s": 6, "O 2p": 1, "the rest": 10}}, "ground_state": {"method": "r²SCAN+rVV10", "program": "our DFT code", "energy_above_hull_meV_per_atom": 153, "magnetic_order": "none"}, "notes_on_the_results": {"notes": ["The remaining notes are on the crystal's structure and ground state.", "Its volume ends 8% smaller than in the measured structure from which it began. The calculation leaves out thermal and zero-point expansion."]}, "run_times": {"this_property": ["Our DFT code, r²SCAN+rVV10 single point with density of states (54 atoms, 60 k-points, 400-point k-mesh for the density of states): 83 s on 16 vCPUs (AMD EPYC)."]}}